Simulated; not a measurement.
{"formula": "ScSb2", "space_group": "Pnma", "property": "Bader charges", "method": {"name": "r²SCAN, with Bader's analysis of the density", "program": "our DFT code", "known_error": "In our tests on over 100 crystals, our DFT code's and VASP's mean charges of an element differed by 0.01 e in the median, and by about 0.3 e at most, in perchlorates, where our DFT code's match a calculation with all the electrons."}, "notes": ["Sites are numbered by element in the order of the structure's list, and are given only where an element's atoms differ by 0.05 e or more.", "A Bader charge is not an oxidation state: in a salt it's usually smaller, and in an alloy it also counts how the atoms share the space.", "Our own script averages the atoms' charges, and gives any maximum of the density on a bond between two like atoms of a non-metal or metalloid to those atoms.", "Electrons between the atoms, as in an electride, count as an atom's unless the density has a maximum there.", "The values leave out spin–orbit coupling."], "structure": {"cell": {"a": 7.375, "b": 3.974, "c": 10.102}, "sites": [["Sc", "4c", 0.237, 0.25, 0.1587], ["Sb", "4c", 0.0805, 0.25, 0.8428], ["Sb", "4c", 0.1346, 0.25, 0.4493]], "relaxed_in": "r²SCAN", "starting_structure": "a calculated one from the Alexandria database"}, "values": {"mean_charges_e": {"Sc": 1.51, "Sb": -0.76}, "charges_of_unlike_sites_e": {"Sb1": -0.92, "Sb2": -0.59}, "mean_basin_volumes_Å3": {"Sc": 12.3, "Sb": 30.9}}, "ground_state": {"method": "r²SCAN", "program": "our DFT code", "energy_above_hull_meV_per_atom": 88, "magnetic_order": "none"}, "run_times": {"this_property": ["Our DFT code, r²SCAN single point with Bader charges (12 atoms, 320 k-points): 12 s on 16 vCPUs (AMD EPYC)."]}}